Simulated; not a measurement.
{"formula": "RaSn2O2(OH)2", "space_group": "P2_1/m", "property": "electric field gradients and quadrupole couplings", "method": {"name": "r²SCAN+rVV10", "program": "dft", "known_error": "In our tests on 74 crystals, 83 quadrupole couplings of various elements lay typically 10% from the measured ones, and within 25% four times in five, though small ones can be far off."}, "notes": ["The gradients are for atoms at rest. Vzz is the tensor's principal value of largest size. A coupling is the size of eQVzz/h, for the isotope's tabulated quadrupole moment Q (Stone, IAEA, INDC(NDS)-0833, 2021). A site's number counts its element's sites in the structure's order.", "Spin–orbit coupling is left out, which can move the gradients at and beside Sn. In our tests it moved some heavy elements' by next to nothing, and Bi's in Bi₂Se₃ by over half.", "We haven't compared a gradient at Ra with measurement, so the known error doesn't cover it.", "Our tests had no ²H. Where water or a CH₃, NH₃ or NH₄ group turns, a measured coupling is an average, and can be far smaller.", "The remaining notes are on the crystal's structure and ground state.", "Nearly all the compounds of Ra from which the hull is built are copies of like elements' compounds, so a missing competing phase is likelier than usual.", "The gap in r²SCAN+rVV10 is typically 20 to 30% too narrow, by our tests."], "caution": "Some of these results are doubtful; see the notes after them.", "values": {"sites": {"Ra": {"Vzz_1e21_V_per_m2": -22.3, "asymmetry": 0.61}, "Sn1": {"Vzz_1e21_V_per_m2": -28.1, "asymmetry": 0.42}, "Sn2": {"Vzz_1e21_V_per_m2": -27.1, "asymmetry": 0.13}, "O1": {"Vzz_1e21_V_per_m2": 10.1, "asymmetry": 0.51, "Vzz_axis": "at 13° to the line to its nearest atom, an H", "isotope": "17O", "quadrupole_coupling_size_MHz": 6.25, "highest_NQR_line_MHz": 1.79}, "O2": {"Vzz_1e21_V_per_m2": 11.8, "asymmetry": 0.65, "Vzz_axis": "towards a neighbouring H", "isotope": "17O", "quadrupole_coupling_size_MHz": 7.32, "highest_NQR_line_MHz": 2.05}, "O3": {"Vzz_1e21_V_per_m2": 4.99, "asymmetry": 0.95, "Vzz_axis": "at 28° to its shortest bond (to Sn)", "isotope": "17O", "quadrupole_coupling_size_MHz": 3.09, "highest_NQR_line_MHz": 0.824}, "H1": {"Vzz_1e21_V_per_m2": 3.38, "asymmetry": 0.03, "isotope": "2H", "quadrupole_coupling_size_MHz": 0.234, "highest_NQR_line_MHz": 0.177}, "H2": {"Vzz_1e21_V_per_m2": 4.25, "asymmetry": 0.06, "isotope": "2H", "quadrupole_coupling_size_MHz": 0.294, "highest_NQR_line_MHz": 0.225}}}, "structure": {"cell": {"a": 7.313, "b": 5.781, "c": 7.625, "beta": 109.81}, "sites": [["Ra", "2e", 0.2027, 0.25, 0.4412], ["Sn", "2e", 0.0883, 0.25, 0.8952], ["Sn", "2e", 0.6527, 0.25, 0.1388], ["O", "2e", 0.5421, 0.25, 0.3555], ["O", "2e", 0.7953, 0.25, 0.7108], ["O", "4f", 0.1435, 0.5014, 0.7307], ["H", "2e", 0.6463, 0.25, 0.4776], ["H", "2e", 0.7086, 0.25, 0.7829]], "relaxed_in": "r²SCAN+rVV10", "starting_structure": "a guess, made by putting other elements into another crystal's structure, with its cell estimated from like compounds, by learned potentials and a fit to DFT's volumes"}, "ground_state": {"method": "r²SCAN+rVV10", "program": "dft", "energy_above_hull_meV_per_atom": 13, "magnetic_order": "none"}, "notes_on_the_results": {"notes": ["By Löwdin's projections, O1's p orbital along the axis of Vzz holds 1.50 electrons, and the two across it 1.78 each on average; O2's p orbital along the axis of Vzz holds 1.48 electrons, and the two across it 1.78 each on average; O3's p orbital along the axis of Vzz holds 1.58 electrons, and the two across it 1.73 each on average. These counts move charge from anions to cations, so they compare only between sites with like neighbours, and to about 0.03 electron. In our tests such counts followed large changes of a gradient, but not always those of about 10%.", "Where the asymmetry is near 1, Vzz's sign and axis say little.", "The remaining notes are on the crystal's structure and ground state.", "The crystal's relaxation began in space group P2_1 with 18 atoms in the primitive cell, and ended within 0.03 Å of the higher symmetry of space group P2_1/m."]}, "run_times": {"this_property": ["r²SCAN+rVV10 single point with electric field gradients (18 atoms, 120 k-points): 24 s on 16 vCPUs (Intel Xeon).", "r²SCAN+rVV10 single point (18 atoms, 120 k-points): 29 s on 16 vCPUs (Intel Xeon).", "Together these used 14 vCPU-minutes."]}}